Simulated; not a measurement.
{"formula": "V5Al8", "space_group": "Fmm2", "property": "Bader charges", "method": {"name": "r²SCAN, with Bader's analysis of the density", "program": "our DFT code", "known_error": "In our tests on over 100 crystals, our DFT code's and VASP's mean charges of an element differed by 0.01 e in the median, and by about 0.3 e at most, in perchlorates, where our DFT code's match a calculation with all the electrons."}, "notes": ["Sites are numbered by element in the order of the structure's list, and are given only where an element's atoms differ by 0.05 e or more.", "A Bader charge is not an oxidation state: in a salt it's usually smaller, and in an alloy it also counts how the atoms share the space.", "Our own script averages the atoms' charges, and gives any maximum of the density on a bond between two like atoms of a non-metal or metalloid to those atoms.", "Electrons between the atoms, as in an electride, count as an atom's unless the density has a maximum there.", "The remaining notes are on the crystal's structure and ground state.", "r²SCAN can give a metal moments that are too large, or that the real one lacks, and can choose the wrong order.", "r²SCAN's large moments on V made several metals' volumes over 5% too large in our tests."], "caution": "The crystal's structure or ground state is in some doubt; see the notes after the results.", "values": {"mean_charges_e": {"V": 0.2, "Al": -0.13}, "charges_of_unlike_sites_e": {"V1": 0.22, "V2": 0.25, "V3": 0.12, "V4": 0.22, "V5": 0.22, "Al1": -0.16, "Al2": -0.09, "Al3": -0.14, "Al4": -0.18, "Al5": -0.1, "Al6": -0.12}, "mean_basin_volumes_Å3": {"V": 14.0, "Al": 15.8}}, "structure": {"cell": {"a": 12.947, "b": 13.142, "c": 9.233}, "sites": [["V", "4a", 0, 0, 0], ["V", "4a", 0, 0, 0.3016], ["V", "8c", 0, 0.168, 0.4828], ["V", "8d", 0.1766, 0, 0.83], ["V", "16e", 0.1808, 0.1741, 0.6452], ["Al", "8c", 0, 0.1063, 0.7574], ["Al", "8c", 0, 0.1927, 0.1894], ["Al", "8d", 0.1119, 0, 0.5408], ["Al", "8d", 0.179, 0, 0.1297], ["Al", "16e", 0.1325, 0.1715, 0.9653], ["Al", "16e", 0.1715, 0.1488, 0.336]], "relaxed_in": "r²SCAN", "starting_structure": "a calculated one from the Materials Project"}, "ground_state": {"method": "r²SCAN", "program": "our DFT code", "energy_above_hull_meV_per_atom": 44, "magnetic_order": "antiferromagnetic"}, "notes_on_the_results": {"notes": ["The remaining notes are on the crystal's structure and ground state.", "The crystal's relaxation began in space group I-43m with 26 atoms in the primitive cell, and didn't keep that symmetry.", "Learned potentials relaxed some other structures of this formula and put them higher, and DFT didn't calculate them, so one may still be lower.", "A non-collinear magnetic order, of which none was calculated, is likely to be lower."]}, "run_times": {"this_property": ["Our DFT code, r²SCAN single point with Bader charges (52 atoms, 144 k-points, spin-polarised): 11 min on 16 vCPUs (Intel Xeon)."]}}